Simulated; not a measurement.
{"material": "amorphous SiO₂/largely crystalline HfO₂ with an oxide layer of 50% La and 50% Y", "family": "dipole layers between amorphous silica and largely crystalline hafnia", "design": {"dopant": "Y", "codopant": "La", "share": 50}, "added_cations_1e14_per_cm2": {"La": 3.63, "Y": 3.63}, "method": "Learned potentials made this structure. NEP89 quenched the two films, and PET-MAD relaxed them, and then, with every mass set to 25 u, melted the middle of the stack at 5000 K, held it at 3200 K for 4.5 ps, cooled it to 1400 K in 9 ps and then to 100 K, and relaxed it. r²SCAN at 500 eV (PAW, Γ point, dipole correction) then relaxed it for up to 12 steps, towards 0.12 eV/Å. Atoms tagged 0 stayed where the potentials put them, and those tagged 2 moved as one body. The undoped stacks' and crystalline oxides' values were calculated beforehand in the DFT code, with the same PAW files. A threshold shift is the vacuum step of a blank, which is the same stack with a layer of HfO₂, less this stack's.", "check_against_measurements": "This method missed its check: for six elements, differences between mean shifts were 0.32 V off, where 0.25 was allowed and predicting no change gives 0.44. That supports a large change's direction, and not its size. The other quantities are unchecked. Measured with Y alone, in other stacks: −0.14 V for 0.1 nm of its oxide, and −0.22 V for 0.7 nm (Zheng et al., IEEE Transactions on Electron Devices, 2022).", "limits": "There is no silicon channel, gate metal or fixed charge, and the layer was put at the interface by hand. The potentials have no explicit long-range electrostatics. PET-MAD's energies favour large dipoles more than r²SCAN's do, so it probably exaggerates differences between layers. The slab's free faces can set its gap. The melt's height is fixed by an assumed volume for each oxide, which the added thickness mostly repeats.", "note": "This is one small glass. Its step scatters from glass to glass by 0.6 to 1.2 V, depending on the layer, so only the mean of many is a prediction. A state's shares are as the DFT code divides it among the atoms, and another division would give other shares.", "zero_of_the_shifts": "The blank only adds HfO₂ to HfO₂, which should shift nothing, yet its vacuum step lies 0.26 ± 0.05 V from that of the stack with no layer, for an unknown cause. So the zero of these shifts is unsure by about that much, and those from the blank were mostly more negative than the measured ones.", "threshold_shift_of_all_cells_V": {"mean": -0.47, "standard_error": 0.073, "cells": 127, "mean_from_the_stack_with_no_layer": -0.209}, "r2SCAN": {"vacuum_step_hafnia_less_silica_eV": -0.454, "slab_gap_eV": 4.246, "highest_filled_state_shares": {"O": 0.94, "Si": 0.01, "Hf": 0.0, "La": 0.01, "Y": 0.04}, "lowest_empty_state_shares": {"O": 0.54, "Si": 0.06, "Hf": 0.23, "La": 0.11, "Y": 0.07}, "threshold_shift_V": -0.522, "largest_force_left_eV_per_angstrom": 0.114, "dopants": {"La": {"effective_coordination_number": 5.4, "oxygen_bond_angstrom": 2.441, "share_of_its_oxygens_on_Si": 0.52, "share_of_its_oxygens_on_Hf": 0.62}, "Y": {"effective_coordination_number": 4.49, "oxygen_bond_angstrom": 2.213, "share_of_its_oxygens_on_Si": 0.41, "share_of_its_oxygens_on_Hf": 0.53}}, "Si_O_Si_bridges": 42, "oxygens_on_one_Si": 12, "O_O_bonds": 0}, "structure_from_the_learned_potentials": {"cell_angstrom": [10.5, 10.5, 30.0], "elements": "O O O O O O Si O Si Si Si O O O O O Si Si Si O O O O O O Si Si Si O O O Si O O O O Si O O O O Si O O O O Si Si O O Si Si O O Si O O O O O Si Si Si Si O O O Si O O O Si O O Hf O O Hf O Hf O O O Hf O Hf O O O O Hf O Hf Hf Hf Hf O O O O O O Hf O O O Hf O Hf O O O O Hf O O Hf Hf O O O Hf O O Hf O Hf O O O Hf Hf O O O Hf Hf O O O O Hf O O O La La O Y O Y La La O O O O O O Y Y O O O", "tags": "10111001101101000101001001100010000101111001000010001111001111100101010121112212222122111221211121121122211112112222121221122112211122122111222111111111111111111111", "positions_angstrom": [[8.131, 2.752, 10.063], [5.072, 6.774, 6.752], [6.007, 7.304, 11.187], [8.411, 4.21, 12.15], [1.743, 10.444, 12.418], [7.881, 7.636, 6.415], [1.552, 8.604, 6.758], [6.834, 7.37, 15.476], [3.016, 5.491, 9.989], [4.148, 9.952, 6.59], [8.13, 9.499, 11.403], [3.776, 6.334, 11.123], [2.979, 3.093, 6.66], [2.902, 3.966, 10.555], [3.766, 5.393, 8.482], [9.77, 1.144, 8.847], [4.413, 2.364, 6.891], [6.069, 0.328, 13.21], [8.202, 1.289, 9.251], [5.6, 5.013, 12.695], [1.189, 4.68, 8.241], [5.832, 3.13, 6.583], [2.999, 2.236, 12.601], [2.469, 7.542, 7.622], [9.342, 5.638, 5.694], [4.998, 1.3, 15.735], [2.272, 3.581, 12.016], [9.357, 4.074, 6.141], [6.7, 7.83, 8.607], [0.802, 9.751, 7.621], [1.5, 6.23, 10.034], [0.252, 5.694, 9.102], [4.373, 0.968, 6.043], [9.897, 6.681, 8.102], [2.63, 5.498, 6.159], [7.362, 5.512, 9.915], [3.447, 0.871, 9.044], [9.588, 9.961, 12.056], [0.712, 9.769, 10.131], [4.827, 7.372, 13.466], [6.004, 0.255, 14.866], [7.42, 2.819, 6.863], [1.883, 1.278, 8.861], [10.139, 6.277, 14.443], [0.444, 3.66, 6.053], [4.423, 2.023, 8.479], [1.805, 4.212, 6.785], [0.62, 0.262, 8.86], [4.481, 0.071, 12.894], [3.784, 10.035, 8.183], [9.432, 7.019, 6.562], [6.34, 7.835, 7.029], [3.385, 1.087, 15.806], [9.79, 4.978, 10.161], [7.086, 7.127, 10.037], [0.677, 3.389, 11.887], [8.34, 2.939, 5.455], [7.462, 1.465, 7.796], [6.714, 1.705, 12.711], [3.643, 0.584, 10.597], [5.048, 6.405, 12.159], [8.319, 4.341, 10.544], [3.202, 0.682, 12.144], [3.541, 6.37, 7.207], [8.438, 3.956, 7.539], [7.754, 0.106, 10.23], [2.795, 9.296, 5.885], [5.282, 7.281, 15.021], [5.598, 9.187, 6.465], [8.313, 8.055, 10.671], [0.24, 7.899, 6.018], [0.664, 9.39, 11.708], [7.772, 3.105, 22.527], [8.786, 2.236, 14.488], [10.264, 4.677, 19.251], [0.916, 3.088, 18.844], [7.772, 10.106, 22.528], [3.934, 1.351, 23.024], [0.766, 3.375, 15.148], [1.268, 6.6, 24.119], [7.816, 1.353, 24.484], [10.3, 6.602, 22.725], [10.299, 3.102, 22.727], [7.523, 3.408, 20.406], [2.563, 4.851, 24.495], [1.268, 3.1, 24.12], [5.636, 1.012, 17.215], [1.178, 1.386, 20.561], [8.93, 1.396, 20.87], [7.815, 4.852, 24.482], [6.523, 3.1, 24.114], [8.618, 10.316, 18.763], [9.186, 4.851, 23.012], [2.464, 3.091, 20.32], [3.425, 7.121, 17.077], [7.527, 10.359, 20.452], [0.122, 1.351, 24.54], [1.295, 4.796, 20.64], [8.724, 8.602, 20.782], [5.376, 1.35, 24.545], [3.24, 10.345, 18.676], [8.74, 3.081, 18.812], [1.269, 10.1, 24.12], [0.122, 4.852, 24.541], [2.522, 6.604, 22.538], [9.047, 4.716, 20.854], [9.636, 3.092, 16.108], [4.551, 8.459, 15.919], [4.796, 1.148, 19.1], [10.298, 10.1, 22.729], [3.697, 1.249, 20.91], [3.863, 4.942, 20.911], [5.046, 10.1, 22.732], [6.522, 6.599, 24.113], [2.563, 1.354, 24.497], [5.375, 8.349, 24.545], [1.988, 6.693, 20.542], [9.186, 1.351, 23.012], [5.977, 9.798, 19.359], [2.521, 3.105, 22.537], [7.773, 6.604, 22.527], [4.988, 6.43, 20.042], [8.848, 7.786, 17.609], [2.563, 8.353, 24.494], [3.935, 8.35, 23.023], [3.206, 6.43, 18.968], [10.111, 1.426, 19.106], [5.376, 4.85, 24.545], [7.815, 8.352, 24.482], [0.665, 10.106, 18.848], [2.198, 10.176, 20.42], [9.898, 8.518, 19.217], [0.121, 8.349, 24.542], [5.047, 3.1, 22.732], [1.08, 8.479, 20.694], [6.523, 10.099, 24.114], [9.186, 8.35, 23.012], [0.772, 7.9, 12.149], [6.452, 4.957, 19.693], [3.823, 8.031, 20.884], [5.047, 6.6, 22.731], [3.934, 4.85, 23.024], [2.521, 10.107, 22.538], [0.338, 6.658, 19.099], [5.497, 7.158, 18.215], [2.958, 3.938, 15.293], [6.722, 9.224, 17.177], [3.734, 2.819, 18.805], [0.357, 5.811, 12.62], [4.652, 5.927, 15.746], [1.847, 0.034, 16.935], [9.516, 1.985, 12.538], [7.286, 5.699, 17.2], [2.144, 5.728, 16.485], [10.337, 1.388, 17.032], [9.746, 4.94, 17.276], [2.392, 4.792, 13.094], [7.74, 4.12, 15.797], [6.409, 1.712, 20.232], [0.194, 6.736, 16.371], [6.815, 3.621, 13.869], [5.173, 2.788, 15.137], [1.806, 8.373, 16.793], [7.02, 9.632, 12.57]]}, "structure_after_r2SCAN": {"cell_angstrom": [10.5, 10.5, 30.0], "elements": "O O O O O O Si O Si Si Si O O O O O Si Si Si O O O O O O Si Si Si O O O Si O O O O Si O O O O Si O O O O Si Si O O Si Si O O Si O O O O O Si Si Si Si O O O Si O O O Si O O Hf O O Hf O Hf O O O Hf O Hf O O O O Hf O Hf Hf Hf Hf O O O O O O Hf O O O Hf O Hf O O O O Hf O O Hf Hf O O O Hf O O Hf O Hf O O O Hf Hf O O O Hf Hf O O O O Hf O O O La La O Y O Y La La O O O O O O Y Y O O O", "tags": "10111001101101000101001001100010000101111001000010001111001111100101010121112212222122111221211121121122211112112222121221122112211122122111222111111111111111111111", "positions_angstrom": [[8.109, 2.768, 10.018], [5.072, 6.774, 6.752], [5.943, 7.378, 11.138], [8.428, 4.176, 12.163], [1.616, 10.484, 12.393], [7.881, 7.636, 6.415], [1.552, 8.604, 6.758], [6.562, 7.426, 15.401], [2.997, 5.505, 9.965], [4.148, 9.952, 6.59], [8.051, 9.555, 11.418], [3.71, 6.405, 11.065], [2.979, 3.093, 6.66], [2.941, 3.981, 10.52], [3.766, 5.393, 8.482], [9.77, 1.144, 8.847], [4.413, 2.364, 6.891], [5.879, 0.337, 13.156], [8.202, 1.289, 9.251], [5.539, 5.081, 12.573], [1.189, 4.68, 8.241], [5.832, 3.13, 6.583], [2.922, 2.226, 12.558], [2.469, 7.542, 7.622], [9.342, 5.638, 5.694], [4.732, 1.384, 15.629], [2.233, 3.575, 11.929], [9.357, 4.074, 6.141], [6.7, 7.83, 8.607], [0.802, 9.751, 7.621], [1.484, 6.238, 10.02], [0.252, 5.694, 9.102], [4.373, 0.968, 6.043], [9.897, 6.681, 8.102], [2.63, 5.498, 6.159], [7.361, 5.534, 9.97], [3.447, 0.871, 9.044], [9.512, 10.026, 12.058], [0.661, 9.753, 10.114], [4.647, 7.423, 13.368], [5.787, 0.338, 14.82], [7.42, 2.819, 6.863], [1.883, 1.278, 8.861], [9.944, 6.318, 14.316], [0.444, 3.66, 6.053], [4.423, 2.023, 8.479], [1.805, 4.212, 6.785], [0.62, 0.262, 8.86], [4.304, -0.054, 12.892], [3.784, 10.035, 8.183], [9.432, 7.019, 6.562], [6.34, 7.835, 7.029], [3.112, 1.163, 15.669], [9.77, 5.001, 10.156], [7.074, 7.15, 10.054], [0.665, 3.362, 11.689], [8.34, 2.939, 5.455], [7.462, 1.465, 7.796], [6.344, 1.736, 12.576], [3.605, 0.568, 10.594], [4.973, 6.476, 12.085], [8.316, 4.321, 10.557], [3.103, 0.661, 12.122], [3.541, 6.37, 7.207], [8.438, 3.956, 7.539], [7.699, 0.106, 10.198], [2.795, 9.296, 5.885], [5.021, 7.326, 14.932], [5.598, 9.187, 6.465], [8.272, 8.097, 10.712], [0.24, 7.899, 6.018], [0.555, 9.408, 11.69], [7.39, 3.2, 22.367], [8.386, 2.136, 14.51], [9.932, 4.77, 19.11], [0.592, 3.189, 18.707], [7.389, 10.201, 22.368], [3.551, 1.446, 22.864], [0.309, 3.262, 14.716], [0.886, 6.695, 23.96], [7.434, 1.448, 24.325], [9.918, 6.697, 22.566], [9.917, 3.197, 22.568], [7.197, 3.47, 20.245], [2.181, 4.946, 24.336], [0.886, 3.195, 23.96], [5.328, 1.118, 17.123], [0.823, 1.462, 20.398], [8.577, 1.507, 20.7], [7.433, 4.948, 24.323], [6.14, 3.195, 23.954], [8.291, 10.398, 18.603], [8.803, 4.946, 22.852], [2.123, 3.193, 20.164], [3.11, 7.144, 16.919], [7.192, 10.454, 20.298], [-0.26, 1.446, 24.38], [0.94, 4.893, 20.497], [8.367, 8.685, 20.623], [4.994, 1.445, 24.386], [2.916, 10.41, 18.536], [8.408, 3.163, 18.624], [0.886, 10.195, 23.96], [-0.261, 4.947, 24.382], [2.14, 6.699, 22.378], [8.691, 4.802, 20.688], [9.298, 3.15, 15.976], [4.25, 8.498, 15.797], [4.453, 1.227, 18.98], [9.916, 10.195, 22.569], [3.33, 1.339, 20.753], [3.492, 5.029, 20.747], [4.664, 10.196, 22.573], [6.14, 6.694, 23.953], [2.181, 1.449, 24.337], [4.993, 8.444, 24.385], [1.647, 6.782, 20.379], [8.804, 1.446, 22.852], [5.635, 9.873, 19.24], [2.138, 3.2, 22.377], [7.391, 6.699, 22.367], [4.647, 6.507, 19.899], [8.514, 7.832, 17.482], [2.181, 8.448, 24.334], [3.553, 8.445, 22.863], [2.88, 6.509, 18.806], [9.797, 1.505, 18.952], [4.993, 4.945, 24.385], [7.432, 8.447, 24.322], [0.338, 10.174, 18.684], [1.845, 10.246, 20.27], [9.558, 8.599, 19.078], [-0.261, 8.444, 24.382], [4.664, 3.195, 22.573], [0.712, 8.56, 20.548], [6.14, 10.194, 23.954], [8.804, 8.445, 22.852], [0.66, 7.918, 12.127], [6.094, 5.008, 19.552], [3.449, 8.121, 20.723], [4.665, 6.695, 22.571], [3.551, 4.945, 22.864], [2.138, 10.202, 22.378], [0.017, 6.742, 18.923], [5.204, 7.223, 18.096], [2.658, 3.927, 15.216], [6.415, 9.288, 17.062], [3.398, 2.902, 18.651], [0.229, 5.815, 12.55], [4.374, 5.964, 15.629], [1.571, 0.06, 16.803], [9.705, 2.046, 12.825], [6.955, 5.728, 17.109], [1.828, 5.734, 16.338], [10.12, 1.491, 16.89], [9.488, 4.984, 17.103], [2.286, 4.77, 13.034], [7.476, 4.202, 15.644], [6.062, 1.794, 20.09], [-0.126, 6.82, 16.259], [6.608, 3.595, 13.721], [4.895, 2.879, 15.041], [1.511, 8.405, 16.636], [6.933, 9.691, 12.58]]}, "run_times": ["melt and quench of 2 cells with the learned potential PET-MAD, 64 runs (164 atoms): 2,555 to 6,030 s each on 4 vCPUs (AMD EPYC, Intel Xeon).", "r²SCAN relaxation, 128 runs (164 atoms): 91 to 1,056 s each on 16 vCPUs (AMD EPYC, Intel Xeon).", "HSE06 single point, 4 runs (164 atoms): 394 to 1,043 s each on 16 vCPUs (AMD EPYC, Intel Xeon)."]}